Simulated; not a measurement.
{"formula": "NaLiPaSe3", "space_group": "P2_1/m", "property": "magnetic ground state among collinear orders", "method": {"name": "r²SCAN+rVV10", "program": "dft", "known_error": "On compounds of Ce, Yb and the actinides in our tests, it told rightly whether a magnet has a net moment or is an antiferromagnet in 29 of 41, and gave moments to 30 of 43 that have no magnetic order. Its competing phases and elements may have used any of our builds. Put on one zero, their energies agreed within 0.13 meV per atom in nine of ten, but about one magnetic run in fifty ended in another state."}, "notes": ["The moments are spins alone, and a site's is that within a sphere whose radius is about 0.4 of its atom's shortest bond.", "The values with spin–orbit coupling rest on a further run, with no atom moved and the spins started along c. All the others leave it out.", "Few compounds of Pa have been made, so a missing competing phase is likelier than usual.", "A partly filled 5f shell has several states in r²SCAN, and a calculation can end in one that is up to 0.1 eV per atom above the lowest, with another gap and another ranking of the magnetic orders.", "The moments on protactinium are the spins alone, without the orbital moment, which opposes the spin and is usually as large or larger. The real moments on protactinium, and their order, may be quite different, or they may vanish.", "The fillings of the 5f orbitals in these states weren't compared, so some of the difference between them may not be a coupling of the spins.", "r²SCAN puts the filled 5f levels of protactinium too high and the empty ones too low, so the real gap may be much wider than r²SCAN's.", "With spin–orbit coupling a gap in r²SCAN+rVV10 is usually too narrow, so it needn't be nearer the real one than the gap without."], "caution": "Some of these results are doubtful; see the notes after them.", "values": {"magnetic_order": "antiferromagnetic", "kind_of_order_is_decided_in_this_method": true, "net_moment_μB_per_formula_unit": 0.0, "site_moments_μB": {"Pa": [0.94, -0.94]}, "with_spin_orbit": {"sizes_of_spin_moments_μB": {"Pa": 0.85}}, "without_it_on_the_same_k_points": {"sizes_of_spin_moments_μB": {"Pa": 0.94}}, "list_of_orders": [{"order": "the ground state's order (spins opposed in all of the Pa–Pa pairs at 4.20 Å, half at 4.44 Å, half at 6.67 Å and none at 7.17 Å)", "energy_meV_per_magnetic_atom": -108}, {"order": "spins opposed in all of the Pa–Pa pairs at 4.20 Å, half at 4.44 Å, half at 6.67 Å and all at 7.17 Å", "energy_meV_per_magnetic_atom": -107}, {"order": "parallel spins", "energy_meV_per_magnetic_atom": 0}, {"order": "spins opposed in none of the Pa–Pa pairs at 4.20 Å, none at 4.44 Å, all at 6.67 Å and none at 7.17 Å", "energy_meV_per_magnetic_atom": 0.6}]}, "structure": {"cell": {"a": 7.171, "b": 4.202, "c": 9.856, "beta": 91.41}, "sites": [["Na", "2e", 0.0853, 0.25, 0.179], ["Li", "2e", 0.7895, 0.25, 0.4811], ["Pa", "2e", 0.4061, 0.25, 0.8117], ["Se", "2e", 0.0822, 0.25, 0.6593], ["Se", "2e", 0.4352, 0.25, 0.3383], ["Se", "2e", 0.7303, 0.25, 0.0059]], "relaxed_in": "r²SCAN+rVV10", "starting_structure": "a calculated one from the Alexandria database"}, "ground_state": {"method": "r²SCAN+rVV10", "program": "dft", "energy_above_hull_meV_per_atom": 33}, "notes_on_the_results": {"notes": ["By their coarse meshes of k-points, the list's energies can be several meV off.", "The crystal's relaxation moved far from the starting structure.", "Spins are opposed in all of the Pa–Pa pairs at 4.20 Å and in half at 4.45 Å. The spins form alternating (210) layers, 2.7 Å apart.", "This is the lowest state found from 11 collinear starts. The list's distances and energies, per Pa, are from rougher runs with fewer k-points, on the structure to which parallel spins first relaxed. With the two compared states relaxed and with the full k-points, this state lies 77 meV per Pa below parallel spins. The list leaves out further states, from +2.6 up. In the list, the states at 0 and +0.6 are metals.", "The ground state's band edges weren't searched for again with spin–orbit coupling, so its gap with that may be too wide."]}}